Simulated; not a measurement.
{"material": "amorphous SiO₂/largely crystalline HfO₂ with an oxide layer of 75% Y and 25% Eu", "family": "dipole layers between amorphous silica and largely crystalline hafnia", "design": {"dopant": "Y", "codopant": "Eu", "share": 25}, "added_cations_1e14_per_cm2": {"Eu": 1.81, "Y": 5.44}, "method": "Learned potentials made this structure. NEP89 quenched the two films, and PET-MAD relaxed them, and then, with every mass set to 25 u, melted the middle of the stack at 5000 K, held it at 3200 K for 4.5 ps, cooled it to 1400 K in 9 ps and then to 100 K, and relaxed it. r²SCAN in VASP at 420 eV (PAW, Γ point, dipole correction) then relaxed it for up to 12 steps, towards 0.12 eV/Å. Atoms tagged 0 stayed where the potentials put them, and those tagged 2 moved as one body. A threshold shift is the vacuum step of a blank, which is the same stack with a layer of HfO₂, less this stack's. The learned potential is poor for open 4f shells, so it melted Y in place of Eu, and only the DFT relaxation tells the two apart. There Eu is trivalent, with its 4f electrons held in the core, so their levels are left out of the gap. Our DFT code has no PAW file of Eu, Gd or Yb with 4f in the core, so VASP calculated these cells. The undoped ones are our DFT code's.", "check_against_measurements": "This method missed its check: for six elements, differences between mean shifts were 0.32 V off, where 0.25 was allowed and predicting no change gives 0.44. That supports a large change's direction, and not its size. The other quantities are unchecked. No measured shift was compared for Eu. Measured with Y alone, in other stacks: −0.14 V for 0.1 nm of its oxide, and −0.22 V for 0.7 nm (Zheng et al., IEEE Transactions on Electron Devices, 2022).", "limits": "There is no silicon channel, gate metal or fixed charge, and the layer was put at the interface by hand. The potentials have no explicit long-range electrostatics. PET-MAD's energies favour large dipoles more than r²SCAN's do, so it probably exaggerates differences between layers. The slab's free faces can set its gap. The melt's height is fixed by an assumed volume for each oxide, which the added thickness mostly repeats.", "note": "This is one small glass. Its step scatters from glass to glass by 0.6 to 1.2 V, depending on the layer, so only the mean of many is a prediction. A state's shares are of its weight inside VASP's PAW spheres, and another division would give other shares.", "zero_of_the_shifts": "The blank only adds HfO₂ to HfO₂, which should shift nothing, yet its vacuum step lies 0.26 ± 0.05 V from that of the stack with no layer, for an unknown cause. So the zero of these shifts is unsure by about that much, and those from the blank were mostly more negative than the measured ones.", "threshold_shift_of_all_cells_V": {"mean": -0.601, "standard_error": 0.073, "cells": 128, "mean_from_the_stack_with_no_layer": -0.336}, "r2SCAN": {"vacuum_step_hafnia_less_silica_eV": -2.092, "slab_gap_eV": 4.214, "highest_filled_state_shares": {"Si": 0.0, "O": 0.95, "Hf": 0.03, "Eu": 0.01, "Y": 0.01}, "lowest_empty_state_shares": {"Si": 0.01, "O": 0.19, "Hf": 0.77, "Eu": 0.01, "Y": 0.04}, "threshold_shift_V": 0.398, "largest_force_left_eV_per_angstrom": 0.07, "dopants": {"Eu": {"effective_coordination_number": 4.12, "oxygen_bond_angstrom": 2.225, "share_of_its_oxygens_on_Si": 0.78, "share_of_its_oxygens_on_Hf": 0.22}, "Y": {"effective_coordination_number": 5.84, "oxygen_bond_angstrom": 2.289, "share_of_its_oxygens_on_Si": 0.22, "share_of_its_oxygens_on_Hf": 0.81}}, "Si_O_Si_bridges": 42, "oxygens_on_one_Si": 12, "O_O_bonds": 0}, "structure_from_the_learned_potentials": {"cell_angstrom": [10.5, 10.5, 29.0], "elements": "Si O O O O O Si O O O O O Si Si O Si O O O Si O O O Si O Si Si Si O O Si Si O Si Si Si O O O Si Si O Si O O Si O O O O O Si O Si O O O O Si O Si O Si O O O O O O O O O O O O O O O Hf Hf O O O O O Hf Hf Hf Hf O O O O O O O Hf O Hf Hf O Hf O Hf Hf O O O O O Hf O O O O O O Hf O O O Hf O O Hf Hf O Hf O O Hf O Hf Hf O Hf O O O O O O Hf Hf Eu O O O Y Y O O O O Y O Y Y Y O O O O Eu", "tags": "11011111001111111000010010000111011000100000100000101010101000101110011111122212122121211121221121222221222111211212211212111112221221221112221111111111111111111111", "positions_angstrom": [[0.532, 1.659, 11.402], [2.334, 5.474, 13.297], [5.498, 1.942, 7.608], [5.421, 8.524, 11.746], [8.507, 10.224, 12.936], [3.833, 7.675, 9.755], [2.519, 6.853, 9.324], [10.375, 1.963, 14.895], [8.62, 5.064, 6.508], [3.021, 6.167, 7.814], [4.489, 3.134, 11.593], [6.959, 3.927, 10.692], [7.292, 0.747, 13.022], [6.113, 3.127, 11.8], [4.631, 7.276, 15.446], [8.225, 6.048, 16.215], [5.985, 6.301, 10.533], [2.45, 4.68, 5.605], [6.457, 4.384, 7.837], [3.416, 8.642, 6.069], [3.221, 0.674, 7.248], [8.154, 5.768, 9.158], [1.993, 8.897, 6.865], [6.089, 3.212, 6.785], [4.815, 4.65, 15.428], [8.752, 9.887, 7.13], [2.376, 6.126, 6.299], [6.188, 8.374, 7.62], [5.011, 3.895, 5.782], [3.722, 1.536, 9.688], [1.73, 6.615, 12.382], [3.452, 1.917, 11.238], [9.232, 0.253, 5.83], [7.376, 5.49, 10.571], [9.189, 5.813, 13.255], [0.744, 7.982, 7.391], [3.233, 3.182, 7.6], [9.786, 8.64, 7.302], [1.143, 7.643, 8.928], [7.53, 5.58, 7.624], [8.826, 3.444, 6.409], [0.48, 1.343, 7.448], [0.002, 1.269, 5.888], [3.533, 9.895, 5.038], [2.009, 6.234, 10.788], [3.462, 3.5, 6.001], [7.404, 2.807, 5.938], [4.726, 8.61, 7.002], [8.807, 0.345, 8.449], [3.287, 2.171, 5.094], [9.0, 1.329, 17.457], [3.953, 1.818, 8.149], [1.945, 2.512, 11.52], [2.821, 0.724, 5.641], [9.478, 4.326, 13.842], [9.991, 2.781, 5.481], [6.72, 1.598, 11.775], [9.069, 2.975, 7.951], [5.347, 7.787, 10.36], [6.768, 6.92, 7.202], [9.789, 1.638, 8.508], [0.836, 6.633, 6.461], [9.497, 2.698, 13.803], [7.237, 9.408, 6.956], [3.675, 0.691, 12.194], [10.455, 1.861, 9.921], [0.012, 6.71, 12.772], [3.229, 7.18, 5.388], [1.272, 0.677, 5.127], [8.245, 5.865, 11.933], [6.475, 1.883, 16.617], [6.194, 8.572, 9.211], [1.16, 6.84, 19.145], [5.202, 7.4, 18.634], [9.014, 5.282, 20.278], [10.038, 5.38, 23.912], [1.98, 5.386, 23.952], [7.549, 3.638, 22.144], [2.487, 0.052, 18.912], [0.832, 0.13, 23.532], [3.431, 9.853, 15.233], [10.075, 3.63, 21.955], [1.982, 8.88, 23.952], [4.448, 2.163, 14.962], [4.782, 5.392, 23.893], [6.546, 8.77, 17.987], [3.413, 8.885, 22.417], [0.262, 3.202, 19.934], [3.278, 7.288, 19.336], [3.185, 6.254, 17.449], [4.784, 1.891, 23.895], [1.155, 7.23, 15.929], [10.074, 7.132, 21.956], [4.823, 7.137, 21.935], [2.703, 1.14, 17.213], [8.945, 8.64, 20.275], [8.666, 5.388, 22.44], [2.073, 3.817, 19.08], [8.665, 1.888, 22.439], [0.833, 7.133, 23.534], [7.551, 7.14, 22.144], [6.074, 0.14, 23.527], [4.782, 8.889, 23.891], [10.32, 8.474, 16.813], [0.834, 3.632, 23.534], [2.294, 0.132, 22.134], [4.822, 3.635, 21.939], [6.067, 2.498, 19.706], [10.083, 3.72, 18.148], [3.616, 5.505, 20.327], [6.075, 3.639, 23.526], [7.638, 4.502, 16.297], [3.19, 9.06, 20.299], [7.222, 5.39, 23.956], [3.555, 1.689, 20.233], [2.297, 3.635, 22.137], [10.038, 8.888, 23.911], [2.979, 8.043, 16.004], [5.223, 4.339, 18.175], [1.984, 1.881, 23.951], [8.909, 2.129, 20.199], [6.075, 7.14, 23.524], [6.073, 9.752, 16.414], [8.589, 6.511, 14.655], [4.537, 0.675, 16.316], [5.131, 5.945, 16.932], [9.494, 6.444, 17.218], [3.414, 1.884, 22.42], [7.225, 1.891, 23.962], [7.547, 0.141, 22.145], [4.104, 3.682, 19.657], [7.222, 8.891, 23.957], [3.413, 5.387, 22.419], [5.516, 0.702, 20.06], [2.294, 7.135, 22.132], [8.665, 8.89, 22.438], [0.593, 9.708, 18.169], [0.877, 1.378, 19.403], [9.894, 2.391, 12.292], [4.822, 0.138, 21.938], [10.042, 1.882, 23.908], [10.073, 0.128, 21.952], [9.872, 6.963, 19.94], [6.186, 3.263, 15.13], [4.255, 9.484, 13.155], [10.054, 9.558, 15.233], [7.963, 2.016, 14.099], [6.999, 6.913, 16.861], [9.368, 0.112, 19.364], [7.735, 2.999, 18.271], [6.164, 0.165, 14.004], [4.634, 0.086, 18.414], [6.298, 3.819, 13.237], [1.704, 3.778, 15.989], [3.035, 3.818, 14.349], [7.038, 10.142, 19.374], [0.673, 2.035, 16.885], [8.043, 0.232, 15.804], [1.162, 5.307, 17.355], [8.491, 9.072, 17.429], [2.907, 8.78, 17.82], [0.741, 0.153, 11.852], [2.128, 8.135, 12.859], [10.455, 9.19, 13.078]]}, "structure_after_r2SCAN": {"cell_angstrom": [10.5, 10.5, 29.0], "elements": "Si O O O O O Si O O O O O Si Si O Si O O O Si O O O Si O Si Si Si O O Si Si O Si Si Si O O O Si Si O Si O O Si O O O O O Si O Si O O O O Si O Si O Si O O O O O O O O O O O O O O O Hf Hf O O O O O Hf Hf Hf Hf O O O O O O O Hf O Hf Hf O Hf O Hf Hf O O O O O Hf O O O O O O Hf O O O Hf O O Hf Hf O Hf O O Hf O Hf Hf O Hf O O O O O O Hf Hf Eu O O O Y Y O O O O Y O Y Y Y O O O O Eu", "tags": "11011111001111111000010010000111011000100000100000101010101000101110011111122212122121211121221121222221222111211212211212111112221221221112221111111111111111111111", "positions_angstrom": [[0.613, 1.624, 11.352], [2.409, 5.373, 13.226], [5.498, 1.942, 7.608], [5.573, 8.4, 11.74], [8.529, 10.152, 12.789], [3.852, 7.625, 9.801], [2.536, 6.829, 9.311], [10.458, 1.907, 14.795], [8.62, 5.064, 6.508], [3.021, 6.167, 7.814], [4.577, 3.115, 11.5], [7.079, 3.867, 10.637], [7.323, 0.677, 12.939], [6.198, 3.076, 11.723], [4.677, 7.244, 15.327], [8.293, 5.98, 16.141], [6.005, 6.2, 10.455], [2.45, 4.68, 5.605], [6.457, 4.384, 7.837], [3.416, 8.642, 6.069], [3.221, 0.674, 7.248], [8.209, 5.766, 9.129], [1.993, 8.897, 6.865], [6.089, 3.212, 6.785], [4.891, 4.601, 15.297], [8.752, 9.887, 7.13], [2.376, 6.126, 6.299], [6.188, 8.374, 7.62], [5.011, 3.895, 5.782], [3.72, 1.491, 9.674], [1.784, 6.508, 12.321], [3.524, 1.895, 11.22], [9.232, 0.253, 5.83], [7.428, 5.446, 10.526], [9.239, 5.738, 13.188], [0.744, 7.982, 7.391], [3.233, 3.182, 7.6], [9.786, 8.64, 7.302], [1.172, 7.653, 8.928], [7.53, 5.58, 7.624], [8.826, 3.444, 6.409], [0.48, 1.343, 7.448], [0.002, 1.269, 5.888], [3.533, 9.895, 5.038], [2.015, 6.136, 10.726], [3.462, 3.5, 6.001], [7.404, 2.807, 5.938], [4.726, 8.61, 7.002], [8.807, 0.345, 8.449], [3.287, 2.171, 5.094], [9.076, 1.262, 17.345], [3.953, 1.818, 8.149], [2.018, 2.482, 11.531], [2.821, 0.724, 5.641], [9.488, 4.246, 13.766], [9.991, 2.781, 5.481], [6.76, 1.535, 11.696], [9.069, 2.975, 7.951], [5.393, 7.703, 10.343], [6.768, 6.92, 7.202], [9.789, 1.638, 8.508], [0.836, 6.633, 6.461], [9.541, 2.621, 13.728], [7.237, 9.408, 6.956], [3.785, 0.69, 12.191], [10.526, 1.862, 9.884], [0.083, 6.585, 12.704], [3.229, 7.18, 5.388], [1.272, 0.677, 5.127], [8.274, 5.849, 11.89], [6.545, 1.817, 16.529], [6.204, 8.54, 9.21], [1.235, 6.796, 19.054], [5.259, 7.339, 18.507], [9.11, 5.229, 20.145], [10.112, 5.337, 23.757], [2.055, 5.343, 23.796], [7.624, 3.595, 21.988], [2.543, 0.003, 18.791], [0.907, 0.087, 23.377], [3.48, 9.794, 15.204], [10.15, 3.586, 21.8], [2.057, 8.836, 23.797], [4.529, 2.105, 14.899], [4.857, 5.349, 23.738], [6.632, 8.684, 17.904], [3.488, 8.842, 22.262], [0.329, 3.161, 19.802], [3.345, 7.242, 19.218], [3.243, 6.228, 17.322], [4.859, 1.848, 23.74], [1.194, 7.186, 15.826], [10.149, 7.089, 21.8], [4.898, 7.094, 21.78], [2.771, 1.085, 17.113], [8.993, 8.587, 20.143], [8.74, 5.344, 22.284], [2.126, 3.776, 18.962], [8.74, 1.845, 22.284], [0.908, 7.089, 23.379], [7.626, 7.096, 21.989], [6.148, 0.097, 23.372], [4.857, 8.846, 23.736], [10.372, 8.428, 16.704], [0.909, 3.588, 23.379], [2.369, 0.089, 21.979], [4.897, 3.592, 21.784], [6.115, 2.452, 19.55], [10.152, 3.664, 18.022], [3.693, 5.452, 20.186], [6.15, 3.596, 23.372], [7.718, 4.433, 16.198], [3.272, 9.016, 20.172], [7.297, 5.346, 23.801], [3.626, 1.652, 20.107], [2.372, 3.592, 21.982], [10.113, 8.845, 23.756], [3.023, 7.98, 15.926], [5.232, 4.292, 18.015], [2.059, 1.838, 23.796], [8.981, 2.086, 20.076], [6.15, 7.096, 23.369], [6.135, 9.674, 16.356], [8.672, 6.453, 14.59], [4.615, 0.606, 16.233], [5.174, 5.904, 16.782], [9.553, 6.388, 17.152], [3.489, 1.841, 22.265], [7.3, 1.848, 23.806], [7.622, 0.098, 21.99], [4.166, 3.637, 19.514], [7.297, 8.848, 23.802], [3.488, 5.344, 22.264], [5.576, 0.661, 19.912], [2.369, 7.092, 21.977], [8.74, 8.847, 22.283], [0.657, 9.654, 18.048], [0.948, 1.34, 19.275], [9.947, 2.324, 12.224], [4.896, 0.095, 21.783], [10.117, 1.838, 23.753], [10.148, 0.085, 21.797], [9.926, 6.918, 19.776], [6.245, 3.196, 15.052], [4.268, 9.358, 13.085], [10.087, 9.521, 15.148], [8.023, 1.926, 14.021], [7.053, 6.843, 16.752], [9.436, 0.064, 19.245], [7.821, 2.931, 18.153], [6.222, 0.105, 13.958], [4.673, 0.035, 18.302], [6.388, 3.742, 13.171], [1.782, 3.718, 15.889], [3.101, 3.703, 14.244], [7.098, 10.118, 19.228], [0.742, 1.974, 16.781], [8.077, 0.16, 15.719], [1.231, 5.246, 17.245], [8.56, 8.983, 17.337], [2.958, 8.726, 17.73], [0.844, 0.111, 11.774], [2.199, 8.025, 12.784], [10.469, 9.102, 12.964]]}, "run_times": ["melt and quench of 2 cells with the learned potential PET-MAD, 64 runs (164 atoms): 2,312 to 5,777 s each on 4 vCPUs (AMD EPYC, Intel Xeon).", "r²SCAN relaxation in VASP, 128 runs (164 atoms): 1,114 to 4,416 s each on 16 vCPUs (AMD EPYC, Intel Xeon).", "HSE06 single point in VASP, 4 runs (164 atoms): 1,417 to 2,151 s each on 16 vCPUs (AMD EPYC)."]}